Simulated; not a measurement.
{"formula": "In6MoO12", "space_group": "R-3", "property": "point defect", "of": {"defect": "Nb on Mo's site"}, "method": {"name": "DD-RSH-CAM supercell at one k-point, with the atoms held where r²SCAN left them after a search in PBEsol, and corrected for its size", "program": "VASP 6.6.1, with our DFT code for the band gap and the permittivities, and pydefect 0.10.1 for the correction", "known_error": "Four deep acceptors' levels were 0.4 to 1.2 eV deeper than measured."}, "notes": ["Charges from +3 to −1 were calculated, in a supercell of 76 atoms whose images lie 9.5 Å apart. There, at one mean-value k-point, away from Γ, VASP relaxed 15 defect structures with PBEsol, and then, with r²SCAN, the best at each charge that the defect held. A relaxation stops, often at its first step in the second functional, once it is predicted to gain under 4 meV more in the first or 8 meV in the second, and that gain is counted. One that runs out of steps may have up to 50 meV left. The size correction (after Kumagai and Oba) uses a static permittivity of 21 to 99 by axis.", "Where Nb has a partly filled d or f shell, its levels are less sure, since its structures and spins come from semilocal functionals, and a hybrid too can misplace such a shell.", "This Nb has no valence electron left to give once the defect's charge is −1, so at +1 the further holes are on the host's atoms. Only the nearest neighbours are listed, so longer bonds may be left out.", "The remaining notes are on the crystal's structure and ground state.", "The gap in r²SCAN is typically 20 to 30% too narrow, by our tests."], "caution": "Some of these results are doubtful; see the notes after them.", "values": {"host_band_gap_eV": 4.51, "stable_charges": [1, -1], "transition_levels": [{"charges": "+1/-1", "above_valence_band_eV": 1.87, "below_conduction_band_eV": 2.64}]}, "structure": {"cell": {"a": 9.508, "c": 8.951}, "sites": [["In", "18f", 0.0336, 0.2497, 0.6445], ["Mo", "3a", 0, 0, 0], ["O", "18f", 0.0172, 0.1768, 0.8814], ["O", "18f", 0.0195, 0.2187, 0.3946]], "relaxed_in": "r²SCAN", "starting_structure": "a calculated one from the Alexandria database"}, "ground_state": {"method": "r²SCAN", "program": "our DFT code", "energy_above_hull_meV_per_atom": 32, "magnetic_order": "none"}, "notes_on_the_results": {"notes": ["VASP then ran DD-RSH-CAM on three of the defect's structures and on the perfect cell, with the atoms held. Those are the states that were stable in r²SCAN or might become so, with any other spin that lay lowest in PBEsol but that neither of the two could hold, and the hybrid hasn't tested any other charge. The valence-band top is the perfect cell's highest level, moved by r²SCAN's step from its k-point to the true top, and the gap of 4.5 eV is DD-RSH-CAM's by our DFT code. DD-RSH-CAM's share of exact exchange falls from 100% at short range to 19% at long range, which is the inverse of the crystal's electronic permittivity, and is half way between at 0.3 Å. Where a band edge is made of d levels whose shell isn't full, DD-RSH-CAM's gap can be far too wide: by 1 to 3 eV in the monoxides from MnO to NiO (Liu et al., 2020, J. Phys.: Condens. Matter 32, 015502). In our tests it is 0.7 eV too wide in TiO₂, whose shell is empty, and in LiCoO₂, whose cobalt has no moment, it is 6.5 eV where HSE06 gives 4.2.", "As the Fermi level rises through the gap, the defect's charge goes from +1 to −1. (+1/−1) lies 1.87 eV above the valence-band top and 2.64 eV below the conduction-band bottom. It takes more than one electron at once (negative U), and there the charge 0 lies 0.21 eV higher.", "Counting from the valence-band top, the study from r²SCAN's energies, in HSE06's gap of 3.7 eV, has (+1/−1) at 1.00 eV. That puts (+1/−1) 2.67 eV below HSE06's conduction-band bottom.", "At a charge of −1, it has 6 O at 2.02 Å, where Mo had 6 O at 1.92 Å. At a charge of +1, it has 6 O at 1.87 to 2.21 Å, where Mo had 6 O at 1.92 Å, and lies 0.3 Å off the site, and one O atom has moved 1.2 Å off its site, and two O have formed a bond of 1.51 Å.", "At a charge of +1, DD-RSH-CAM leaves a force of 1.3 eV/Å, net of any in the perfect cell, on an atom, so that state might gain up to some tenths of an eV by relaxing."]}, "run_times": {"this_property": ["Our DFT code, r²SCAN DFPT permittivity and Born charges with their ground state (19 atoms, 81 k-points, further k-points of its own for the field's response): 20 s on 16 vCPUs (AMD EPYC).", "Our DFT code, RPA@r²SCAN dielectric matrix at one q-point with its ground state (19 atoms, 4 k-points, 974 empty bands, 150 eV screening cutoff): 18 s on 16 vCPUs (AMD EPYC).", "Our DFT code, DD-RSH-CAM single point (19 atoms, 54 k-points): 71 s on 16 vCPUs (AMD EPYC).", "Our DFT code, DD-RSH-CAM's screened stand-in single point with band energies (19 atoms, 54 k-points, bands at 3 k-points): 75 s on 16 vCPUs (AMD EPYC).", "Our DFT code, r²SCAN single point (19 atoms, 54 k-points): 9 s on 4 vCPUs (Intel Xeon 6975P-C).", "Our DFT code, HSE06 single point with band energies (19 atoms, 54 k-points, bands at 3 k-points): 57 s on 16 vCPUs (AMD EPYC).", "Our DFT code, r²SCAN single point with band energies (19 atoms, 100 k-points, bands at 4 k-points): 5 s on 16 vCPUs (Intel Xeon).", "Our DFT code, r²SCAN DFPT Γ-point phonons, permittivity and Born charges with their ground state (19 atoms, 81 k-points, further k-points of its own for the field's response): 62 s on 16 vCPUs (AMD EPYC).", "Our DFT code, r²SCAN DFPT Γ-point phonons with their ground state (19 atoms, 275 k-points): 84 s on 16 vCPUs (AMD EPYC).", "pydefect, finite-size charge corrections, 23 runs: 2 to 3 s each on 4 vCPUs, summing to 54 s.", "Its runs, timed or not, include those on the perfect crystal, and the semilocal search for the defect's structures."]}}